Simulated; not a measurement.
{"step": "SiH3N(C(CH3)(NCH3))(CH3)* → Me-amd* + SiH3*", "abbreviations": {"Me-amd": "N,N'-dimethylacetamidinate, C4H9N2"}, "face": "NiSi(010)", "about": "Part of a network of reactions for the thermal atomic layer deposition of NiSi on itself. The slab was cut from the crystal at rev-vdW-DF2's lattice (a = 5.156, b = 3.364, c = 5.600 Å), and is 6.7 Å thick, with its lowest 40% of atoms held and Ni and Si outermost. In rev-vdW-DF2 its surface energy is 16% above that of the lowest face that was tried, (111), at chemical potentials midway between those of the film's equilibria with its two neighbouring solids. In rev-vdW-DF2's tests of this slab with Cl, CO and an adatom, a finer k-mesh than the energies' moved an energy of adsorption by up to 0.01 eV (0.9%), a wider cell (where the site was the same) by 0.05 eV (3.9%), and more held layers by 0.03 eV (2.3%), where the percentages are of those energies' mean size. Large adsorbates in the wide cell also shift the top atoms sideways, by up to 0.5 Å, which those tests don't cover. ", "method": "Plane-wave PAW DFT in our DFT code. rev-vdW-DF2 made the structures and vibrations, from starts that learned potentials proposed, and r²SCAN+rVV10, optB88-vdW and RPBE are single points on those structures. optB88-vdW is close kin to rev-vdW-DF2, so their agreement shows little, and RPBE has no dispersion, so it binds large fragments too weakly. A star marks what is adsorbed. Each fragment is alone in its cell on a clean face, where a film that grows is crowded and rough. Energies are electronic, with no zero-point energy unless they say so. The slab is Ni40Si40, with its lowest 32 atoms held, in a cell of 1.16 nm² by 25 Å, with a dipole correction. Its k-mesh is 2×2 shifted for structures and 3×3 shifted for energies, which are extrapolated from a Gaussian smearing of 0.2 eV. Each energy had a search for lower electronic states. rev-vdW-DF2's also tested for a magnet, and the other methods have spin only where it found one. Wavenumbers are with the slab held still, so by the reduced mass the stretch of a bond to one of its atoms is too low, by up to about half where that atom is much the lighter. Reactants and products are each at their lowest found, and apart, from runs that aren't among those timed here. For a metal complex that any cycle doses, a whole silane, H2, O2, O3 and N2O, that is only among the forms in which it lands from the gas. Free molecules and solids were relaxed in rev-vdW-DF2 too, in cells and meshes of their own, and each method has one cutoff for them and the slab. Atoms count as bonded within 1.22 times the sum of their covalent radii plus 0.1 Å, and hollows of different stacking aren't told apart.", "search": "The learned potential PET-MAD began 18 scans and 40 guesses with the bonds half made, and refined the lowest, which it also tried at 24 other places. Another learned potential climbed from 32 copies of the lowest tops. DFT tried 2 of the lowest paths, and a lower one may exist. Moves between sites and conformers are taken to be faster than the step. One calculator jumped between all these structures, which is the likely cause of any warning on its trajectory's energy.", "known_errors": ["Against 15 barriers of small molecules on Ru, Rh, Ir and NiAl, derived from measurements (three are those of functionals that match molecular beams, one of them RPBE), the mean absolute error was 0.41 eV (46% of the mean size) in rev-vdW-DF2, 0.50 (55%) in r²SCAN+rVV10, 0.35 (39%) in optB88-vdW and 0.16 (18%) in RPBE. On average rev-vdW-DF2 put the 7 from the gas 0.56 eV (77%) too low, the 5 splittings on the surface 0.29 eV (31%) too low and the 3 recombinations 0.28 eV (22%) too high. In rev-vdW-DF2, 29 differences between them of over 0.2 eV (0.87 on average) were 58% off, and 86% had the right sign. So rev-vdW-DF2 missed our pass mark (0.2 eV and 25%, with differences under 50% off and 85% right in sign). RPBE met it. Trends between faces are barely tested. No measured case had a halogen, a precursor or a large ligand, or was on Mo or a silicide.", "A random 162 steps were searched again on PET-MAD alone, about three times as hard and from another seed. In rev-vdW-DF2 its top was over 0.1 eV lower (about 14% of a typical barrier) in 24, and that much higher in 11. Only 10 of the lower ones were converged saddles that lead to the products, and those were at most 0.5 eV lower.", "As a test of the program alone, VASP made r²SCAN+rVV10 single points on the same structures for 1099 steps of smaller fragments without spin. Its barriers differed from our DFT code's by a mean 0.004 eV (0.6% of their mean size), and by at most 0.03."], "outcome": "The top is a saddle that was converged on DFT's forces, with a negative curvature along its mode. DFT relaxations from its two sides gave the structures before and after it. Those could stop at 0.05 eV/Å, so either may be a shelf and no true minimum.", "top_above_the_reactants_eV": {"r²SCAN+rVV10": 0.41, "optB88-vdW": 0.42, "RPBE": 0.57}, "top_above_the_free_molecule_eV": {"r²SCAN+rVV10": -2.09, "optB88-vdW": -1.55, "RPBE": 0.07, "signs": "differ, but only by RPBE's"}, "reaction_energy_eV": {"rev-vdW-DF2": -0.85, "r²SCAN+rVV10": -0.96, "optB88-vdW": -0.92, "RPBE": -0.92, "range": "0.11 eV, 12% of their mean size (0.11 eV without RPBE)", "signs": "agree"}, "rates": {"about": "By transition-state theory, at kT/h over the highest in free energy of the top and the two sides, with no tunnelling, diffusion or count of equivalent paths. Where two fragments meet, a constant is per site, and is to be multiplied by both coverages. The adsorbate's atoms vibrate harmonically on a rigid slab, with imaginary modes and those under 50 cm⁻¹ raised to that, which understates the entropy of what is loosely bound.", "°C": [200, 300, 400], "forward": {"rev-vdW-DF2_zero_point_change_to_the_top_eV": -0.04, "rev-vdW-DF2_prefactor_over_the_top_at_300_°C_per_s": "3.1e+12", "log10_rate_constant_per_s": {"rev-vdW-DF2": [8.7, 9.4, 9.9], "r²SCAN+rVV10": [8.5, 9.2, 9.8], "optB88-vdW": [8.4, 9.1, 9.7], "RPBE": [6.8, 7.8, 8.5], "range": [1.9, 1.6, 1.4], "range_without_RPBE": [0.3, 0.3, 0.2]}}, "backward": {"rev-vdW-DF2_zero_point_change_to_the_top_eV": -0.04, "rev-vdW-DF2_prefactor_over_the_top_at_300_°C_per_s": "8.0e+11", "log10_rate_constant_per_s": {"rev-vdW-DF2": [-1.0, 1.3, 2.8], "r²SCAN+rVV10": [-2.3, 0.2, 1.9], "optB88-vdW": [-2.0, 0.5, 2.2], "RPBE": [-3.6, -0.9, 1.0], "range": [2.6, 2.2, 1.8], "range_without_RPBE": [1.3, 1.1, 0.9]}}, "from_the_gas": {"about": "Of an ideal gas that is trapped at every collision, and then either leaves or takes this step, on 15 sites a nm².", "collisions_per_site_and_s_at_10_Pa": [7500.0, 6800.0, 6300.0], "log10_chance_per_collision": {"rev-vdW-DF2": [0.0, 0.0, 0.0], "r²SCAN+rVV10": [0.0, 0.0, 0.0], "optB88-vdW": [0.0, 0.0, 0.0], "RPBE": [-8.7, -8.6, -8.4], "range": [8.7, 8.6, 8.4], "range_without_RPBE": [0.0, 0.0, 0.0]}}}, "in_rev-vdW-DF2": {"apart": {"SiH3N(C(CH3)(NCH3))(CH3)*": "N to 1 Si; Si to 2 Ni; H to 1 Ni (×2)", "Me-amd*": "N to 1 Si (×2)", "SiH3*": "Si to 1 Ni and 1 Si; H to 1 Ni"}, "along_the_path": {"before": {"eV_against_the_top_on_the_structures_mesh": -0.25, "parting_N11–Si16_Å": 1.86, "bonded": "N to 1 Si; Si to 2 Ni; H to 1 Ni (×2)"}, "top": {"eV_against_the_top_on_the_structures_mesh": 0.0, "parting_N11–Si16_Å": 2.24, "bonded": "N to 1 Si (×2); Si to 2 Ni and 1 Si; H to 1 Ni (×2)"}, "after": {"eV_against_the_top_on_the_structures_mesh": -1.02, "parting_N11–Si16_Å": 3.79, "bonded": "N to 1 Si (×2); Si to 2 Ni and 1 Si; H to 1 Ni (×2)"}}, "at_the_top": {"bonds_to_the_slab_Å": {"N5–Si(s)": [1.88], "N11–Si(s)": [2.05], "Si16–Ni(s)": [2.17, 2.26], "Si16–Si(s)": [2.73], "H17–Ni(s)": [1.67], "H19–Ni(s)": [1.6]}, "own_bonds_Å": {"C1–N5": 1.48, "N5–C6": 1.33, "C6–C7": 1.5, "C6–N11": 1.39, "N11–C12": 1.49, "N11–Si16": 2.24, "Si16–H17": 1.63, "Si16–H18": 1.5, "Si16–H19": 1.74}, "bader_charge_e": -0.53, "bader_charges_e": {"C1": 0.29, "N5": -1.36, "C6": 0.95, "C7": 0.02, "N11": -1.32, "C12": 0.27, "Si16": 1.89}, "work_function_eV": {"clean": 5.01, "with_it": 3.35}, "d_band_centre_of_the_bonded_atoms_when_clean_eV": -1.77, "largest_move_of_a_slab_atom_Å": 0.26, "wavenumbers_cm-1": "182i 57 96 116 132 158 202 215 230 244 272 296 329 353 377 436 486 508 517 551 601 608 647 795 917 928 995 1011 1079 1085 1093 1106 1135 1175 1278 1353 1371 1398 1409 1412 1426 1431 1442 1455 1498 1510 1551 2113 2913 2925 2947 2978 2991 3004 3010 3013 3084", "structure_Å": "C1 0.00 0.00 2.56; H2 -0.68 -0.34 3.35; H3 0.99 0.26 2.97; H4 0.15 -0.82 1.85; N5 -0.60 1.13 1.82; C6 -1.17 2.10 2.52; C7 -0.90 2.24 3.99; H8 -0.09 1.58 4.32; H9 -0.60 3.28 4.22; H10 -1.80 2.02 4.59; N11 -2.07 2.98 1.94; C12 -2.43 4.16 2.76; H13 -3.21 4.73 2.21; H14 -2.84 3.87 3.74; H15 -1.56 4.83 2.89; Si16 -3.94 1.76 1.74; H17 -3.07 0.38 1.65; H18 -4.30 1.75 3.19; H19 -4.76 3.26 1.38; Si(s) -0.11 1.15 0.00; Si(s) -2.21 3.59 -0.02; Si(s) -6.00 1.03 0.11; Ni(s) -4.40 2.80 -0.11; Ni(s) -3.70 0.22 0.11"}}, "doubts": ["Some of these results are doubtful; see the notes after them."], "notes_on_the_results": {"doubts": ["SiH3* has a pose 0.10 eV lower in rev-vdW-DF2 that counts as broken, though its Si–H distance is only 2.08 Å, so its energy depends on where a bond is taken to end.", "On PET-MAD the molecule broke as it landed in 61 of 112 tries, so it probably also has a faster way to split than this one."]}, "run_times": ["a search for a fragment's poses with the learned potential PET-MAD (99 atoms): 2,151 s on 16 vCPUs (AMD EPYC).", "a search for a step's saddles with the learned potential PET-MAD (99 atoms): 1,810 s on 16 vCPUs (AMD EPYC).", "rev-vdW-DF2 search for a saddle and its ends in our DFT code, with the learned potential PET-MAD choosing the steps (99 atoms): 781 s on 16 vCPUs (AMD EPYC).", "rev-vdW-DF2 relaxation of a slab in our DFT code (80 atoms): 40 s on 16 vCPUs (Intel Xeon).", "rev-vdW-DF2 single point on a slab in our DFT code, with a search for lower electronic states, 3 runs (80 to 99 atoms): 38 to 545 s each on 16 vCPUs (AMD EPYC, Intel Xeon).", "r²SCAN+rVV10 single point on a slab in our DFT code, with a search for lower electronic states, 2 runs (80 to 99 atoms): 208 to 477 s each on 16 vCPUs (AMD EPYC, Intel Xeon).", "optB88-vdW single point on a slab in our DFT code, with a search for lower electronic states, 2 runs (80 to 99 atoms): 35 to 80 s each on 16 vCPUs (AMD EPYC).", "RPBE single point on a slab in our DFT code, with a search for lower electronic states, 2 runs (80 to 99 atoms): 28 to 76 s each on 16 vCPUs (AMD EPYC).", "searches for saddles and their ends with a learned potential, and not DFT (99 atoms): 31 s on one shared H100.", "rev-vdW-DF2 force constants of an adsorbate by finite differences in our DFT code, 4 runs (99 atoms): 313 to 570 s each on 16 vCPUs (AMD EPYC)."]}